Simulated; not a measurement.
{"formula": "Pd2AgAu", "space_group": "P4/mmm", "property": "plasma frequency and Fermi velocity", "method": {"name": "r²SCAN", "program": "The DFT code and BoltzTraP2 26.3.1", "known_error": "In our tests on 28 metals, its plasma frequencies missed the measured ones by 13% in the median and were mostly too high, most of all in the magnets Fe and FeSn, at 1.7 and 2.6 times the measured."}, "notes": ["BoltzTraP2 interpolated the bands from 693 irreducible k-points. The sums over the Fermi surface are at 300 K, without spin–orbit coupling. The plasma frequency is Drude's, unscreened. All electrons are taken to have one mean free path λ, which isn't calculated. Correlations that make electrons heavier are left out."], "values": {"plasma_frequency_eV": 6.02, "rms_fermi_velocity_1e5_m_per_s": 7.07, "resistivity_times_mean_free_path_1e-16_ohm_m2": 11.0, "lowest_plasma_frequency_eV": 5.9, "highest_plasma_frequency_eV": 6.24, "resistivity_times_mean_free_path_along_best_axis_1e-16_ohm_m2": 10.9, "resistivity_times_mean_free_path_along_worst_axis_1e-16_ohm_m2": 11.2}, "structure": {"cell": {"a": 4.023, "c": 3.975}, "sites": [["Pd", "2e", 0, 0.5, 0.5], ["Ag", "1a", 0, 0, 0], ["Au", "1c", 0.5, 0.5, 0]], "relaxed_in": "r²SCAN", "starting_structure": "a calculated one from the Alexandria database"}, "ground_state": {"method": "r²SCAN", "program": "dft", "energy_above_hull_meV_per_atom": 8, "magnetic_order": "none"}, "notes_on_the_results": {"notes": ["The plasma frequency is 5.90 eV in the ab plane and 6.24 along c, with a root mean square of 6.02. On their own k-mesh, these sums have 0.45 states per eV and atom at the Fermi level.", "The resistivity times λ is 10.9 × 10⁻¹⁶ Ω m² in the ab plane and 11.2 along c, with a harmonic mean of 11.0.", "The remaining notes are on the crystal's structure and ground state.", "The crystal lies 8 meV per atom above another structure of this formula, one built by analogy with a form of LiPd₂Au, in space group Imma."]}, "run_times": {"this_property": ["r²SCAN single point with band energies, 5 runs (4 atoms, 686 k-points): from 8 s (bands at 115 k-points) to 20 s (bands at 320 k-points) on 4 vCPUs, summing to 66 s.", "BoltzTraP2, band interpolation and Boltzmann transport, 3 runs (4 atoms, 6 bands): from 12 s (115 irreducible k-points) to 15 s (693 irreducible k-points) on 4 vCPUs (Intel Xeon), summing to 41 s.", "Together these used 7.1 vCPU-minutes."]}}